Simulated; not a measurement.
{"formula": "TiPd3In", "space_group": "C2/c", "property": "relaxed structure and formation energy", "method": {"name": "r²SCAN", "program": "dft", "known_error": "On alloys and other crystals with few anions or none in our tests, it missed measured formation enthalpies by 0.05 eV per atom and volumes by 1.5% on average. Its competing phases and elements may have used any of our builds. Put on one zero, their energies agreed within 0.13 meV per atom in nine of ten, but about one magnetic run in fifty ended in another state."}, "notes": ["A learned potential took the relaxation's first steps, and DFT finished it. No distortion of lower symmetry was looked for, except any that an order of spins or orbitals brings, so the crystal may be unstable against one.", "The hull is built from a list of measured and predicted phases of these elements, in the same method. Most of those were relaxed by a learned potential and then loosely by DFT, which in a few left the potential's cell as it was.", "In our tests the cohesive energies of 22 transition metals missed by 0.4 eV per atom on average, and a compound carries its elements' errors in proportion.", "The states at the Fermi level are averaged over about 0.1 eV.", "A label such as Pd1 counts that element's sites, in the structure's order.", "The formation energy is relative to ω-Ti (lower in r²SCAN than its usual form), fcc Pd (ferromagnetic in r²SCAN, unlike the real metal; the moments lower that metal by about 10 meV per Pd atom) and tetragonal In.", "Our list of phases has no other structure of this formula, so none was compared."], "values": {"formation_energy_eV_per_atom": -0.613, "energy_above_hull_meV_per_atom": 13, "cohesive_energy_eV_per_atom": 4.49, "band_gap_eV": 0.0, "states_at_fermi_level_per_eV_per_atom": 0.54, "unenhanced_sommerfeld_coefficient_mJ_per_K2_per_mol_of_atoms": 1.28, "density_g_per_cm3": 10.05, "volume_Å3_per_atom": 15.93, "magnetic_order": "none", "dimensions_of_bonding": 3, "is_polar": false, "nearest_neighbours_Å": {"Ti–Pd": 2.68, "Pd–In": 2.73}, "neighbours": {"Ti": "9 Pd at 2.68 to 2.87 Å and 3 In (2 at 2.95 and 1 at 3.09 Å) [cuboctahedron]", "Pd1": "2 Ti at 2.68 Å, 3 In (2 at 2.73 and 1 at 2.92 Å) and 7 Pd (3 at 2.83, 2 at 2.86 and 2 at 2.94 Å) [cuboctahedron]", "Pd2": "4 In at 2.81 Å, 4 Pd (1 at 2.83, 1 at 2.88 and 2 at 2.94 Å) and 4 Ti (2 at 2.86 and 2 at 2.87 Å) [cuboctahedron]", "Pd3": "3 Ti (2 at 2.70 and 1 at 2.76 Å), 2 In at 2.75 Å and 7 Pd at 2.80 to 2.94 Å [cuboctahedron]", "In": "9 Pd at 2.73 to 2.92 Å and 3 Ti (2 at 2.95 and 1 at 3.09 Å) [cuboctahedron]"}, "lowest_mixture_of_other_formulas": [{"formula": "Pd2TiIn", "space_group": "Fm-3m", "share_of_atoms": 0.473, "formation_energy_eV_per_atom": -0.619, "structure_is_from": "the Materials Project"}, {"formula": "TiPd3", "space_group": "P6_3/mmc", "share_of_atoms": 0.327, "formation_energy_eV_per_atom": -0.658, "structure_is_from": "the Materials Project"}, {"formula": "Pd13In9", "space_group": "P-3m1", "share_of_atoms": 0.2, "formation_energy_eV_per_atom": -0.588, "structure_is_by_analogy": true}], "energy_above_that_mixture_meV_per_atom": 13}, "structure": {"cell": {"a": 4.753, "b": 14.484, "c": 4.758, "beta": 103.5}, "sites": [["Ti", "4e", 0, 0.1397, 0.25], ["Pd", "4e", 0, 0.5548, 0.25], ["Pd", "4e", 0, 0.7503, 0.25], ["Pd", "4e", 0, 0.9488, 0.25], ["In", "4e", 0, 0.3532, 0.25]], "relaxed_in": "r²SCAN", "before_relaxation": {"source": "a calculated one from the Alexandria database", "space_group": "C2/c", "cell": {"a": 4.803, "b": 14.573, "c": 4.808, "beta": 103.96}, "sites": [["Ti", "4e", 0, 0.1396, 0.25], ["Pd", "4e", 0, 0.5548, 0.25], ["Pd", "4e", 0, 0.7505, 0.25], ["Pd", "4e", 0, 0.949, 0.25], ["In", "4e", 0, 0.3529, 0.25]]}}, "notes_on_the_results": {"notes": ["The relaxed crystal is itself among the listed phases, one from Alexandria.", "No lower state came from starting with parallel or opposed spins."]}, "run_times": {"relaxation_and_ground_state": ["The learned potential PET-MAD, first guess at the structure, which DFT may not use (10 atoms): 17 s on 4 vCPUs (Intel Xeon).", "r²SCAN single point, 3 runs (10 atoms): from 16 s (60 k-points, spin-polarised) to 17 s (240 k-points, light settings) on 4 vCPUs (AMD EPYC), summing to 49 s.", "r²SCAN single point, 9 runs: from 9 s (10 atoms, 240 k-points, spin-polarised, light settings) to 31 s (20 atoms, 120 k-points, spin-polarised, light settings) on 16 vCPUs (AMD EPYC), summing to 2.9 min.", "r²SCAN relaxation (10 atoms, 240 k-points, 8 steps): 17 s on 16 vCPUs (AMD EPYC).", "r²SCAN single point with band energies (10 atoms, 320 k-points, bands at 440 k-points): 16 s on 16 vCPUs (AMD EPYC).", "Together these used 59 vCPU-minutes."]}}